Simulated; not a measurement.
{"formula": "Ca3Mg2Cu7", "space_group": "R-3m", "property": "electric field gradients and quadrupole couplings", "method": {"name": "r²SCAN", "program": "dft", "known_error": "In our tests on 74 crystals, 83 quadrupole couplings of various elements lay typically 10% from the measured ones, and within 25% four times in five, though small ones can be far off."}, "notes": ["The gradients are for atoms at rest. Vzz is the tensor's principal value of largest size. A coupling is the size of eQVzz/h, for the isotope's tabulated quadrupole moment Q (Stone, IAEA, INDC(NDS)-0833, 2021). A site's number counts its element's sites in the structure's order."], "caution": "Some of these results are doubtful; see the notes after them.", "values": {"sites": {"Ca1": {"Vzz_1e21_V_per_m2": 0.78, "asymmetry": 0.0, "isotope": "43Ca", "quadrupole_coupling_size_MHz": 0.774, "highest_NQR_line_MHz": 0.166}, "Ca2": {"Vzz_1e21_V_per_m2": 0.31, "asymmetry": 0.0, "isotope": "43Ca", "quadrupole_coupling_size_MHz": 0.31, "highest_NQR_line_MHz": 0.066}, "Mg": {"Vzz_1e21_V_per_m2": -1.0, "asymmetry": 0.0, "isotope": "25Mg", "quadrupole_coupling_size_MHz": 4.83, "highest_NQR_line_MHz": 1.45}, "Cu1": {"Vzz_1e21_V_per_m2": -4.36, "asymmetry": 0.0, "Vzz_axis": "along c", "isotope": "63Cu", "quadrupole_coupling_size_MHz": 23.2, "highest_NQR_line_MHz": 11.6}, "Cu2": {"Vzz_1e21_V_per_m2": -3.45, "asymmetry": 0.14, "Vzz_axis": "at 39° to its shortest bond (to Cu)", "isotope": "63Cu", "quadrupole_coupling_size_MHz": 18.3, "highest_NQR_line_MHz": 9.2}}}, "structure": {"cell": {"a": 5.372, "c": 25.284}, "sites": [["Ca", "3a", 0, 0, 0], ["Ca", "6c", 0, 0, 0.1403], ["Mg", "6c", 0, 0, 0.3315], ["Cu", "3b", 0, 0, 0.5], ["Cu", "18h", 0.1635, 0.8365, 0.4193]], "relaxed_in": "r²SCAN", "starting_structure": "a calculated one from the Alexandria database"}, "ground_state": {"method": "r²SCAN", "program": "dft", "energy_above_hull_meV_per_atom": 57, "magnetic_order": "none"}, "notes_on_the_results": {"notes": ["By Löwdin's projections, Cu1's d orbitals hold 9.78 electrons, and dxy + dx²−y² − (dxz + dyz)/2 − dz² is 0.00, with z along the axis of Vzz; Cu2's d orbitals hold 9.80 electrons, and dxy + dx²−y² − (dxz + dyz)/2 − dz² is 0.00, with z along the axis of Vzz. These counts move charge from anions to cations, so they compare only between sites with like neighbours, and to about 0.03 electron. A positive imbalance makes Vzz more positive, but uneven p orbitals, which aren't counted, often outweigh it.", "At Ca1, Ca2 and Mg, a coarser mesh of k-points may change the gradient by up to a quarter, or by 0.04 × 10²¹ V/m² where it is small."]}, "run_times": {"this_property": ["r²SCAN single point with electric field gradients (12 atoms, 864 k-points): 14 s on 16 vCPUs (Intel Xeon).", "r²SCAN single point with electric field gradients (12 atoms, 500 k-points): 29 s on 4 vCPUs (Intel Xeon).", "r²SCAN single point (12 atoms, 500 k-points): 43 s on 4 vCPUs (Intel Xeon).", "Together these used 8.5 vCPU-minutes."]}}